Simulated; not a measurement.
{"formula": "BaCaAlF7", "space_group": "P2/c", "property": "Seebeck coefficient against doping and temperature", "of": {"carriers": "holes"}, "method": {"name": "Boltzmann equation at a constant relaxation time, on r²SCAN's bands with spin–orbit coupling", "program": "The DFT code and BoltzTraP2 26.3.1", "known_error": "In our only tests with gaps over 1 eV in r²SCAN, on three oxides and TiCoSb, whose gaps reach 2.2 eV, it fell short of all 14 measured coefficients, typically by a third. Our checks add no k-points between the lines that a note describes, so a value can occasionally be off by several times what they show, above all where many bands cross near an edge, as in a supercell."}, "notes": ["Each mass is that of one parabolic band with as many holes and the same conductivity or Seebeck coefficient.", "While one sign of carrier conducts, the coefficient depends on how the relaxation time changes with energy, and not on its length. The second set of values has scattering in proportion to the density of states, which in doped crystals missed measurements by more, nearly always falling short, and sometimes had the wrong sign.", "Doping only moves the Fermi level in the static crystal's bands, which is crude at 10²¹ per cm³. Phonon drag and polarons are left out, and whether the crystal can be so doped or so heated isn't calculated.", "The remaining notes are on the crystal's structure and ground state.", "The gap of a halide in r²SCAN is typically 25 to 35% too narrow, by our tests."], "caution": "Some of these results are doubtful; see the notes after them.", "structure": {"cell": {"a": 5.349, "b": 5.366, "c": 19.323, "beta": 103.73}, "sites": [["Ba", "4g", 0.1822, 0.2389, 0.4325], ["Ca", "2e", 0, 0.6784, 0.25], ["Ca", "2f", 0.5, 0.2051, 0.25], ["Al", "4g", 0.3183, 0.226, 0.6195], ["F", "4g", 0.0041, 0.282, 0.5606], ["F", "4g", 0.1581, 0.0304, 0.6756], ["F", "4g", 0.224, 0.3612, 0.3079], ["F", "4g", 0.2619, 0.4848, 0.674], ["F", "4g", 0.3398, 0.0464, 0.0658], ["F", "4g", 0.3838, 0.8604, 0.3188], ["F", "4g", 0.4639, 0.4076, 0.5641]], "relaxed_in": "r²SCAN", "starting_structure": "a measured one from the Crystallography Open Database"}, "values": {"net_doping_per_cm3": [1e+18, 1e+19, 1e+20, 1e+21], "seebeck_coefficient_microvolt_per_K": {"300 K": [749, 551, 352, 146], "600 K": [776, 578, 379, 175], "900 K": [842, 644, 446, 255]}, "seebeck_coefficient_with_scattering_by_density_of_states_microvolt_per_K": {"300 K": [729, 530, 331, 127], "600 K": [779, 580, 382, 183], "900 K": [863, 665, 468, 280]}, "seebeck_coefficient_by_axis_microvolt_per_K": {"best conducting": {"300 K": [757, 558, 359, 152], "600 K": [769, 571, 371, 164], "900 K": [801, 603, 404, 204]}, "second": {"300 K": [719, 521, 321, 112], "600 K": [801, 603, 405, 217], "900 K": [945, 747, 550, 369]}, "third": {"300 K": [null, null, null, null], "600 K": [null, null, null, null], "900 K": [null, null, null, null]}}, "conductivity_over_relaxation_time_1e18_per_ohm_m_s": {"300 K": [0.0005, 0.005, 0.05, 0.42], "600 K": [0.00026, 0.0026, 0.025, 0.22], "900 K": [0.0002, 0.002, 0.02, 0.18]}, "conductivity_over_relaxation_time_by_axis_1e18_per_ohm_m_s": {"best conducting": {"300 K": [0.0012, 0.012, 0.12, 1.0], "600 K": [0.00062, 0.0062, 0.061, 0.54], "900 K": [0.00043, 0.0043, 0.043, 0.38]}, "second": {"300 K": [0.0003, 0.003, 0.029, 0.22], "600 K": [0.00014, 0.0014, 0.013, 0.12], "900 K": [0.00015, 0.0015, 0.015, 0.14]}, "third": {"300 K": [null, null, null, null], "600 K": [null, null, null, null], "900 K": [null, null, null, null]}}, "fermi_level_below_the_valence_band_top_eV": {"300 K": [-0.19, -0.13, -0.07, -0.01], "600 K": [-0.42, -0.3, -0.18, -0.05], "900 K": [-0.65, -0.47, -0.29, -0.11]}, "conductivity_mass_in_electron_masses": {"300 K": [56, 56, 57, 67], "600 K": [110, 110, 110, 130], "900 K": [140, 140, 140, 150]}, "seebeck_mass_in_electron_masses": {"300 K": [7.2, 7.2, 7.1, 5.8], "600 K": [4.5, 4.5, 4.4, 3.9], "900 K": [5.0, 5.0, 5.0, 5.1]}, "highest_power_factor_over_relaxation_time_1e10_W_per_m_K2_s": {"300 K": 1.0, "600 K": 0.7, "900 K": 1.2}, "doping_at_that_power_factor_per_cm3": {"300 K": 5e+20, "600 K": 7e+20, "900 K": 1e+21}, "seebeck_coefficient_at_that_power_factor_microvolt_per_K": {"300 K": 206, "600 K": 203, "900 K": 255}, "gap_of_these_bands_eV": 8.19}, "ground_state": {"method": "r²SCAN", "program": "dft", "energy_above_hull_meV_per_atom": 0, "magnetic_order": "none"}, "notes_on_the_results": {"notes": ["The holes are so heavy that they may hop rather than move in bands, which the calculation assumes.", "The bands have a gap of 8.19 eV, against a gap of 8.19 eV without spin–orbit coupling.", "The sums count the calculated bands' states within 1.2 eV of the band edges, with BoltzTraP2's limit on the Fermi function's argument (fd._FD_XMAX) set to 60. For the second set, our script finds the mean squared velocity at each energy in bins of 0.005 meV, on up to eight randomly shifted k-meshes.", "BoltzTraP2 interpolated the bands from 780 k-points that symmetry leaves distinct, and misses further points near the edges by about 1 meV. The crystal's lattice planes lie up to 18.8 Å apart, so each k-point near a band edge was put on a line of 16 across the zone, at right angles to those planes. As a check, the sums were repeated with lines of half as many, and with a Fourier series that is smoother from one line to the next, each time with other random shifts. That changes the given tables of Seebeck coefficients and conductivities by 2% or less, with a coefficient's size taken as at least 86 μV/K and at most 500. Any that it changes by over 5%, or doesn't give, is null, as is an axis's coefficient wherever its conductivity is. So is any mass or power factor that rests on one, or itself changes by over 10%, or whose best doping isn't settled.", "The values without an axis are for grains of all orientations side by side. In so low a symmetry the axes are the conductivity's principal ones, which are found anew at each doping and temperature. It can conduct under 5% as well along the third as it does at best, so the coefficient there is of little use.", "The highest power factor is sought among the dopings of 10¹⁷ to 10²¹ per cm³ that give the coefficient the carriers' own sign, and leave the Fermi level within 0.5 eV of the gap. At 900 K it is still rising at one of those limits."]}, "run_times": {"this_property": ["r²SCAN+SOC single point with band energies, 3 runs (40 atoms, 18 k-points): from 55 s (bands at 25 k-points) to 2.3 min (bands at 64 k-points) on 16 vCPUs, summing to 4.2 min.", "r²SCAN+SOC single point with band energies, 5 runs (40 atoms, 18 k-points): from 4.9 min (bands at 133 k-points) to 28 min (bands at 134 k-points) on 16 vCPUs (Intel Xeon), summing to 58 min.", "BoltzTraP2, band interpolation and Boltzmann transport, 3 runs (40 atoms, 38 bands): from 44 s (396 irreducible k-points) to 1.7 min (780 irreducible k-points) on 4 vCPUs (AMD EPYC), summing to 3.9 min.", "Together these used 17 vCPU-hours."]}}